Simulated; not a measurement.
{"formula": "FeNbF6", "space_group": "P-1", "property": "Raman spectrum", "method": {"name": "harmonic modes at Γ, from force constants by displacements in r²SCAN+U", "program": "The DFT code, with our own scripts for the modes and their symmetries", "known_error": "In our tests on 11 magnets with a gap, ten of them with a U, half of 62 measured Raman lines were met within 1.2%, and nine in ten within 3.8%."}, "notes": ["Only a few kinds of bond are examined in naming a mode's motion, so it may also stretch others.", "Scattering by magnons is left out.", "The remaining notes are on the crystal's structure and ground state.", "A non-collinear magnetic order, of which none was calculated, may be lower.", "r²SCAN+U can choose the wrong magnetic order, or give one to a crystal that really has none.", "With a U, an order of the d orbitals can distort a crystal far more than it really does."], "caution": "The crystal's structure or ground state is in some doubt; see the notes after the results.", "values": {"lines_allowed_by_symmetry": 9, "strongest_line_cm-1": null, "strongest_line_percent_of_area": null, "strongest_line_efficiency_1e-9_per_cm_per_sr": null, "total_efficiency_1e-9_per_cm_per_sr": null, "lines": [{"frequency_cm-1": 93, "symmetry": "Ag", "kinetic_energy_and_motion": "F 100%"}, {"frequency_cm-1": 101, "symmetry": "Ag", "kinetic_energy_and_motion": "F 100%"}, {"frequency_cm-1": 175, "symmetry": "Ag", "kinetic_energy_and_motion": "F 100%"}, {"frequency_cm-1": 212, "symmetry": "Ag", "kinetic_energy_and_motion": "F 100%"}, {"frequency_cm-1": 228, "symmetry": "Ag", "kinetic_energy_and_motion": "F 100%"}, {"frequency_cm-1": 252, "symmetry": "Ag", "kinetic_energy_and_motion": "F 100%"}, {"frequency_cm-1": 278, "symmetry": "Ag", "kinetic_energy_and_motion": "F 100%; stretches Nb–F"}, {"frequency_cm-1": 471, "symmetry": "Ag", "kinetic_energy_and_motion": "F 100%; stretches Nb–F and Fe–F"}, {"frequency_cm-1": 627, "symmetry": "Ag", "kinetic_energy_and_motion": "F 100%; stretches Nb–F and Fe–F"}], "optical_modes_by_where_symmetry_allows_them": {"Raman": "9Ag", "infrared": "12Au"}}, "structure": {"cell": {"a": 5.168, "b": 5.205, "c": 5.568, "alpha": 63.75, "beta": 65, "gamma": 62}, "sites": [["Fe", "1a", 0, 0, 0], ["Nb", "1h", 0.5, 0.5, 0.5], ["F", "2i", 0.1435, 0.3745, 0.7379], ["F", "2i", 0.2533, 0.8702, 0.2515], ["F", "2i", 0.3665, 0.7384, 0.7497]], "relaxed_in": "r²SCAN+U (U = 2.5 eV on Fe)", "starting_structure": "a calculated one from the Materials Project"}, "ground_state": {"method": "r²SCAN+U", "program": "dft", "energy_above_hull_meV_per_atom": 2, "magnetic_order": "ferrimagnetic"}, "notes_on_the_results": {"notes": ["The lines' areas aren't calculated. The DFT code gives a magnet's only in a GGA, and in PBEsol without a U this one has no gap, or almost none.", "A separate calculation of its harmonic spectrum, by frozen waves, found no imaginary mode at its own wavevectors.", "The remaining notes are on the crystal's structure and ground state.", "The crystal's relaxation began in space group R-3 with 8 atoms in the primitive cell, and didn't keep that symmetry.", "The crystal has moments on Nb, which has no U, and in our tests on such compounds the gap in r²SCAN+U was typically a third of HSE06's."]}, "run_times": {"this_property": ["r²SCAN+U finite-difference Γ-point phonons with their ground state (8 atoms, 6×6×6 k-mesh, spin-polarised): 4.7 min on 16 vCPUs (AMD EPYC).", "PBEsol single point (8 atoms, 100 k-points, spin-polarised): 9 s on 4 vCPUs (AMD EPYC).", "Together these used 76 vCPU-minutes."]}}